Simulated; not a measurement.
{"formula": "Pd7Cu2Ag3", "space_group": "Fmmm", "property": "orbital make-up of the electronic states", "method": {"name": "r²SCAN, with Löwdin's projections of the states", "program": "our DFT code", "known_error": "In our tests on 61 crystals, our DFT code and VASP agreed within 0.05 eV on a centre and 1 point on a share nine times in ten, but another choice of orbitals often changes a share by 10 to 60% of itself, and typically moves a centre by 0.1 eV, or by 0.3 for an early metal's d and 0.7 for a metal's p."}, "notes": ["Our DFT code projects the states on free atoms' orbitals, made orthogonal by Löwdin's method, and our own script averages over energy, so counts and shares are approximate.", "A shell's centre is the mean energy of the middle 80% of its filled states, over all its element's atoms, and its marks are the means around their 10% and 90% points. Its count includes its share of the bonds, so a formally empty shell has one too.", "Energies are from the Fermi level, and states are counted down to −12 eV. A shell may have gaps between its marks, so its centre is a mean and needn't be a level. Weight in a distant band can pull a mark far out, and the centre too.", "Densities of states are of both spins, and are converged to about 5%, except beside narrow peaks and in dips. Those at the Fermi level are averaged over about 0.1 eV, so beside a steep edge they take in its tail.", "The rest of the states lies in shells that aren't named, such as most elements' outer s, or in no orbital, as between the atoms. Most metals' empty p shells aren't projected on, so their neighbours' counts and shares take in part of that weight."], "structure": {"cell": {"a": 5.51, "b": 7.889, "c": 16.504}, "sites": [["Pd", "4a", 0, 0, 0], ["Pd", "8f", 0.25, 0.25, 0.25], ["Pd", "16j", 0.25, 0.25, 0.0852], ["Cu", "8i", 0, 0, 0.3338], ["Ag", "4b", 0, 0, 0.5], ["Ag", "8i", 0, 0, 0.1692]], "relaxed_in": "r²SCAN", "starting_structure": "a calculated one from the Alexandria database"}, "values": {"filled_shells": {"Pd 4d": {"electrons_per_atom": 9.4, "centre_eV": -2.25, "lower_mark_eV": -4.6, "upper_mark_eV": -0.6}, "Cu 3d": {"electrons_per_atom": 9.8, "centre_eV": -1.97, "lower_mark_eV": -3.4, "upper_mark_eV": -0.9}, "Ag 4d": {"electrons_per_atom": 9.8, "centre_eV": -4.4, "lower_mark_eV": -5.3, "upper_mark_eV": -1.9}}, "states_at_the_fermi_level_per_eV_per_atom": 0.51, "mean_states_per_eV_per_atom_in_ranges_from_the_fermi_level": {"−1.5 to 0 eV": 1.84, "−0.3 to 0 eV": 0.81, "0 to 0.3 eV": 0.42, "0 to 1.5 eV": 0.31}, "shares_at_the_fermi_level_percent": {"Pd 4d": 73, "Cu 3d": 4, "Ag 4d": 3, "the rest": 20}, "states_at_the_fermi_level_per_eV_per_atom_of_its_element": {"Pd 4d": 0.63, "Cu 3d": 0.14, "Ag 4d": 0.066}}, "ground_state": {"method": "r²SCAN", "program": "our DFT code", "energy_above_hull_meV_per_atom": 42, "magnetic_order": "none"}, "notes_on_the_results": {"notes": ["Within 1.5 eV of the Fermi level the density of states, per eV and atom and averaged over about 0.1 eV, is highest (2.46) at −1.30 eV. Within 1.5 eV of the Fermi level it is lowest (0.21) at the upper end of that range."]}, "run_times": {"this_property": ["Our DFT code, r²SCAN single point with density of states (12 atoms, 8×8×8 k-mesh, 15×15×15 k-mesh for the density of states): 2.1 min on 16 vCPUs (Intel Xeon)."]}}